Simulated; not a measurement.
{"series": "B adatoms on faces of Co", "what_changes": "the face", "about": "These values are gathered from the members' own records, and the series may have further members that aren't given here. A pair of members is compared in the methods that have both. The methods disagree on it if two put it in opposite orders, each by more than any stated margin, and it's otherwise too close to tell if one is within that margin. Signs are counted likewise. A percentage is null where the mean size is within the margin. Agreement between methods doesn't show that they're right.", "quantities": [{"quantity": "barrier for hopping, in the easiest direction, in eV", "methods_and_checks": ["Plane-wave PAW in the DFT code. Sites and paths were searched on a learned potential that was corrected to each member's first method, and were converged in every semilocal one, while any hybrid's values are single points. A barrier for hopping is the highest saddle on the lowest route that was found from the adatom's lowest site to a copy of it, less that site's energy. On flat faces, mostly of metals, r²SCAN+rVV10's barriers have a median error of 26% against 87 measurements, which misses our mark of 20%."], "members": [{"member": "Co(0001)", "RPBE": 0.133, "r²SCAN+rVV10": 0.159}, {"member": "Co(10-10)", "RPBE": 0.584, "r²SCAN+rVV10": 0.63}, {"member": "fcc Co(100)", "RPBE": 1.662, "r²SCAN+rVV10": 1.416}, {"member": "fcc Co(111)", "RPBE": 0.114, "r²SCAN+rVV10": 0.176}], "agreement": {"margin": 0.02, "r²SCAN+rVV10 against RPBE": {"on_each_member's_sign": {"agree": 4, "disagree": 0}, "on_each_pair's_order": {"agree": 5, "disagree": 0, "too_close_to_tell": 1}, "mean_difference": -0.028, "mean_absolute_difference_as_percent_of_the_mean_size": 15.2, "mean_absolute_difference_in_changes_between_members_as_percent_of_their_mean_size": 18.5}}}, {"quantity": "adsorption energy, in eV", "methods_and_checks": ["Plane-wave PAW in the DFT code. Sites and paths were searched on a learned potential that was corrected to each member's first method, and were converged in every semilocal one, while any hybrid's values are single points. An adsorption energy is from the clean slab and the free atom, and is negative where the atom binds. Against 26 measured adsorption energies of metal atoms, nearly all on metals, r²SCAN+rVV10's median error is 26% (0.53 eV; always guessing the measured median gives 15%), and it binds too strongly in 21. That misses our mark of 10%."], "members": [{"member": "Co(0001)", "RPBE": -5.059, "r²SCAN+rVV10": -5.482}, {"member": "Co(10-10)", "RPBE": -5.64, "r²SCAN+rVV10": -5.998}, {"member": "fcc Co(100)", "RPBE": -6.161, "r²SCAN+rVV10": -6.166}, {"member": "fcc Co(111)", "RPBE": -5.089, "r²SCAN+rVV10": -5.632}], "agreement": {"margin": 0.02, "r²SCAN+rVV10 against RPBE": {"on_each_member's_sign": {"agree": 4, "disagree": 0}, "on_each_pair's_order": {"agree": 6, "disagree": 0}, "mean_difference": -0.332, "mean_absolute_difference_as_percent_of_the_mean_size": 6.1, "mean_absolute_difference_in_changes_between_members_as_percent_of_their_mean_size": 43.5}}}]}